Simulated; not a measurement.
{"material": "amorphous Al₀.₈Ca₀.₂O₁.₄ on 4H-SiC", "family": "amorphous insulators on GaN and silicon carbide", "design": {"channel": "4H-SiC", "host": "Al", "guest": "Ca", "share": 0.2, "nitrogen": 0}, "what": "one periodic stack of amorphous Al₀.₈Ca₀.₂O₁.₄ and 4H-SiC(0001), with two interfaces", "formula": "Al36Ca9C120H24O75Si120", "method": "Quenched from the melt with the learned potential PET-MAD, and partly relaxed in r²SCAN with the channel's inner planes held. The barriers use this stack's line-up, HSE06 edges for the channel, and dielectric-dependent PBE0 edges for the vibrating glass. The channel is two mirrored halves, whose backs are capped with hydrogen and face each other across a gap.", "check_against_measurements": {"summary": "Barriers for holes were compared with 18 photoemission values from three groups, mostly of simple oxides on GaN. A change of insulator within one group's values was 0.63 eV off, against 1.03 eV for predicting no change, but among the metal oxides alone it was hardly better than predicting no change. Barriers for electrons failed the same check (1.6 eV off, no better than no change), and oxynitrides, the interface's own dipole and the other properties are unchecked.", "properties": {"barrier for holes": {"bar": "missed, with an error in a change of 0.63 eV, where 0.5 was allowed and predicting no change gives 1.03", "least_change_taken_as_resolved": "0.65 eV"}}, "failed": {"barrier for electrons": "an error in a change of 1.63 eV, against a bar of 0.50 and 1.60 for predicting no change"}}, "known_limit": "Against 12 measured cases on GaN and SiC, ten of this method's conduction edges were within about 0.8 eV, as often high as low. MgO's was about 3 eV too low, and that of an oxide of Al and Ti 1.5 eV too high. So a change in the barrier for electrons between insulators was no better than predicting none.", "caveats": ["By our own rule, a cell is partly crystallised if its cations' strongest Bragg peak is over half a perfect crystal's. Glassy ones have 0.15 to 0.4 of it, and some lie between.", "The hybrid's gaps of these glasses can miss those of real films by about 2 eV either way. Silica's is 9.9 eV against a measured 8.9 (Afanas'ev and Stesmans, 2000), and MgO's barriers on GaN are 2.3 eV for holes and 0.1 for electrons, against a measured 1.2 and 2.8 (Supardan and colleagues, 2019)."], "against_photoemission": "This very pair wasn't compared. In the check's Al₂O₃ on 4H-SiC, the insulator's conduction edge over the channel's valence edge is 0.82 eV below one group's measured value, and the barrier for holes is 0.71 eV above one group's measured value. This design may miss by another amount.", "quench_ps": 13.8, "partly_crystallised": false, "strongest_bragg_peak_of_the_cations": 0.26, "barriers_ev": {"electrons": 1.537, "holes": 2.312}, "r2scan_gap_at_one_k_point_ev": 2.924, "largest_force_left_ev_angstrom": 0.084, "structure_from_learned_potential": {"lattice_angstrom": [[9.228, 5.328, 0.0], [-9.228, 5.328, 0.0], [0.0, 0.0, 45.229]], "sites_fractional": [["Si", 0.9994, 0.5043, 0.6071], ["Si", 0.1675, 0.8332, 0.605], ["Si", 0.0004, 0.0019, 0.6065], ["Si", 0.1726, 0.3329, 0.6066], ["Si", 0.3294, 0.6659, 0.6059], ["Si", 0.3311, 0.163, 0.6069], ["Si", 0.5027, 0.5072, 0.6058], ["Si", 0.6713, 0.8334, 0.6056], ["Si", 0.5028, 0.003, 0.605], ["Si", 0.6655, 0.3332, 0.6069], ["Si", 0.8347, 0.6666, 0.6057], ["Si", 0.8283, 0.1622, 0.6065], ["C", 0.1653, 0.6661, 0.5916], ["C", 0.3343, 0.9997, 0.5915], ["C", 0.1674, 0.1656, 0.5922], ["C", 0.3349, 0.5028, 0.5917], ["C", 0.5011, 0.8328, 0.5935], ["C", 0.4987, 0.3349, 0.5938], ["C", 0.6696, 0.6681, 0.5914], ["C", 0.8337, 0.0008, 0.5916], ["C", 0.6676, 0.1692, 0.5917], ["C", 0.8322, 0.4988, 0.5924], ["C", 0.0007, 0.8342, 0.5926], ["C", 0.0001, 0.3333, 0.595], ["Si", 0.1662, 0.6662, 0.55], ["Si", 0.3333, 0.0001, 0.55], ["Si", 0.1669, 0.1664, 0.5505], ["Si", 0.3336, 0.5004, 0.5502], ["Si", 0.5001, 0.833, 0.5506], ["Si", 0.4995, 0.3335, 0.5509], ["Si", 0.6672, 0.6669, 0.5499], ["Si", 0.8334, 0.0003, 0.5501], ["Si", 0.667, 0.1674, 0.5501], ["Si", 0.833, 0.4996, 0.5504], ["Si", 0.0, 0.8336, 0.5505], ["Si", 0.9999, 0.3333, 0.5513], ["C", 0.1667, 0.5, 0.5364], ["C", 0.3333, 0.8333, 0.5364], ["C", 0.1667, 1.0, 0.5364], ["C", 0.3333, 0.3333, 0.5364], ["C", 0.5, 0.6667, 0.5364], ["C", 0.5, 0.1667, 0.5364], ["C", 0.6667, 0.5, 0.5364], ["C", 0.8333, 0.8333, 0.5364], ["C", 0.6667, 1.0, 0.5364], ["C", 0.8333, 0.3333, 0.5364], ["C", 0.0, 0.6667, 0.5364], ["C", 0.0, 0.1667, 0.5364], ["Si", 0.1667, 0.5, 0.4946], ["Si", 0.3333, 0.8333, 0.4946], ["Si", 0.1667, 1.0, 0.4946], ["Si", 0.3333, 0.3333, 0.4946], ["Si", 0.5, 0.6667, 0.4946], ["Si", 0.5, 0.1667, 0.4946], ["Si", 0.6667, 0.5, 0.4946], ["Si", 0.8333, 0.8333, 0.4946], ["Si", 0.6667, 1.0, 0.4946], ["Si", 0.8333, 0.3333, 0.4946], ["Si", 0.0, 0.6667, 0.4946], ["Si", 0.0, 0.1667, 0.4946], ["C", 0.1667, 0.6667, 0.4806], ["C", 0.3333, 0.0, 0.4806], ["C", 0.1667, 0.1667, 0.4806], ["C", 0.3333, 0.5, 0.4806], ["C", 0.5, 0.8333, 0.4806], ["C", 0.5, 0.3333, 0.4806], ["C", 0.6667, 0.6667, 0.4806], ["C", 0.8333, 0.0, 0.4806], ["C", 0.6667, 0.1667, 0.4806], ["C", 0.8333, 0.5, 0.4806], ["C", 0.0, 0.8333, 0.4806], ["C", 0.0, 0.3333, 0.4806], ["Si", 0.1667, 0.6667, 0.4389], ["Si", 0.3333, 0.0, 0.4389], ["Si", 0.1667, 0.1667, 0.4389], ["Si", 0.3333, 0.5, 0.4389], ["Si", 0.5, 0.8333, 0.4389], ["Si", 0.5, 0.3333, 0.4389], ["Si", 0.6667, 0.6667, 0.4389], ["Si", 0.8333, 0.0, 0.4389], ["Si", 0.6667, 0.1667, 0.4389], ["Si", 0.8333, 0.5, 0.4389], ["Si", 0.0, 0.8333, 0.4389], ["Si", 0.0, 0.3333, 0.4389], ["C", 1.0, 0.5, 0.4251], ["C", 0.1667, 0.8333, 0.4251], ["C", 0.0, 0.0, 0.4251], ["C", 0.1667, 0.3333, 0.4251], ["C", 0.3333, 0.6667, 0.4251], ["C", 0.3333, 0.1667, 0.4251], ["C", 0.5, 0.5, 0.4251], ["C", 0.6667, 0.8333, 0.4251], ["C", 0.5, 1.0, 0.4251], ["C", 0.6667, 0.3333, 0.4251], ["C", 0.8333, 0.6667, 0.4251], ["C", 0.8333, 0.1667, 0.4251], ["Si", 1.0, 0.5, 0.3832], ["Si", 0.1667, 0.8333, 0.3832], ["Si", 0.0, 0.0, 0.3832], ["Si", 0.1667, 0.3333, 0.3832], ["Si", 0.3333, 0.6667, 0.3832], ["Si", 0.3333, 0.1667, 0.3832], ["Si", 0.5, 0.5, 0.3832], ["Si", 0.6667, 0.8333, 0.3832], ["Si", 0.5, 1.0, 0.3832], ["Si", 0.6667, 0.3333, 0.3832], ["Si", 0.8333, 0.6667, 0.3832], ["Si", 0.8333, 0.1667, 0.3832], ["C", 0.1667, 0.6667, 0.3693], ["C", 0.3333, 0.0, 0.3693], ["C", 0.1667, 0.1667, 0.3693], ["C", 0.3333, 0.5, 0.3693], ["C", 0.5, 0.8333, 0.3693], ["C", 0.5, 0.3333, 0.3693], ["C", 0.6667, 0.6667, 0.3693], ["C", 0.8333, 0.0, 0.3693], ["C", 0.6667, 0.1667, 0.3693], ["C", 0.8333, 0.5, 0.3693], ["C", 0.0, 0.8333, 0.3693], ["C", 0.0, 0.3333, 0.3693], ["H", 0.1667, 0.6667, 0.3456], ["H", 0.3333, 0.0, 0.3456], ["H", 0.1667, 0.1667, 0.3456], ["H", 0.3333, 0.5, 0.3456], ["H", 0.5, 0.8333, 0.3456], ["H", 0.5, 0.3333, 0.3456], ["H", 0.6667, 0.6667, 0.3456], ["H", 0.8333, 0.0, 0.3456], ["H", 0.6667, 0.1667, 0.3456], ["H", 0.8333, 0.5, 0.3456], ["H", 0.0, 0.8333, 0.3456], ["H", 0.0, 0.3333, 0.3456], ["Si", 0.0028, 0.5075, 0.9979], ["Si", 0.1632, 0.833, 0.9987], ["Si", 0.9958, 0.0055, 0.0006], ["Si", 0.1699, 0.3427, 0.0013], ["Si", 0.3367, 0.6748, 0.0013], ["Si", 0.3313, 0.1674, 0.0006], ["Si", 0.4992, 0.5018, 0.001], ["Si", 0.6659, 0.8362, 0.9997], ["Si", 0.4995, 0.0047, 0.0011], ["Si", 0.6685, 0.332, 0.001], ["Si", 0.8356, 0.6666, 0.9976], ["Si", 0.8304, 0.1682, 0.9994], ["C", 0.1683, 0.6702, 0.014], ["C", 0.3309, 0.0009, 0.0136], ["C", 0.1659, 0.1718, 0.014], ["C", 0.3348, 0.506, 0.0147], ["C", 0.5018, 0.8385, 0.0143], ["C", 0.5001, 0.3345, 0.0136], ["C", 0.6683, 0.669, 0.0125], ["C", 0.8303, 0.0023, 0.0141], ["C", 0.6669, 0.1672, 0.015], ["C", 0.8344, 0.502, 0.0136], ["C", 0.9978, 0.8369, 0.0127], ["C", 0.9992, 0.3365, 0.0122], ["Si", 0.1667, 0.6672, 0.0555], ["Si", 0.3326, 0.9997, 0.0556], ["Si", 0.1664, 0.1674, 0.0559], ["Si", 0.3333, 0.501, 0.0563], ["Si", 0.5004, 0.8343, 0.056], ["Si", 0.5002, 0.3335, 0.0557], ["Si", 0.6677, 0.6672, 0.0552], ["Si", 0.8326, 0.0002, 0.0558], ["Si", 0.667, 0.1666, 0.0562], ["Si", 0.8339, 0.5008, 0.0553], ["Si", 0.9993, 0.8335, 0.0551], ["Si", 0.9995, 0.334, 0.0551], ["C", 0.1667, 0.5, 0.0695], ["C", 0.3333, 0.8333, 0.0695], ["C", 0.1667, 1.0, 0.0695], ["C", 0.3333, 0.3333, 0.0695], ["C", 0.5, 0.6667, 0.0695], ["C", 0.5, 0.1667, 0.0695], ["C", 0.6667, 0.5, 0.0695], ["C", 0.8333, 0.8333, 0.0695], ["C", 0.6667, 1.0, 0.0695], ["C", 0.8333, 0.3333, 0.0695], ["C", 0.0, 0.6667, 0.0695], ["C", 0.0, 0.1667, 0.0695], ["Si", 0.1667, 0.5, 0.1113], ["Si", 0.3333, 0.8333, 0.1113], ["Si", 0.1667, 1.0, 0.1113], ["Si", 0.3333, 0.3333, 0.1113], ["Si", 0.5, 0.6667, 0.1113], ["Si", 0.5, 0.1667, 0.1113], ["Si", 0.6667, 0.5, 0.1113], ["Si", 0.8333, 0.8333, 0.1113], ["Si", 0.6667, 1.0, 0.1113], ["Si", 0.8333, 0.3333, 0.1113], ["Si", 0.0, 0.6667, 0.1113], ["Si", 0.0, 0.1667, 0.1113], ["C", 0.1667, 0.6667, 0.1253], ["C", 0.3333, 0.0, 0.1253], ["C", 0.1667, 0.1667, 0.1253], ["C", 0.3333, 0.5, 0.1253], ["C", 0.5, 0.8333, 0.1253], ["C", 0.5, 0.3333, 0.1253], ["C", 0.6667, 0.6667, 0.1253], ["C", 0.8333, 0.0, 0.1253], ["C", 0.6667, 0.1667, 0.1253], ["C", 0.8333, 0.5, 0.1253], ["C", 0.0, 0.8333, 0.1253], ["C", 0.0, 0.3333, 0.1253], ["Si", 0.1667, 0.6667, 0.167], ["Si", 0.3333, 0.0, 0.167], ["Si", 0.1667, 0.1667, 0.167], ["Si", 0.3333, 0.5, 0.167], ["Si", 0.5, 0.8333, 0.167], ["Si", 0.5, 0.3333, 0.167], ["Si", 0.6667, 0.6667, 0.167], ["Si", 0.8333, 0.0, 0.167], ["Si", 0.6667, 0.1667, 0.167], ["Si", 0.8333, 0.5, 0.167], ["Si", 0.0, 0.8333, 0.167], ["Si", 0.0, 0.3333, 0.167], ["C", 1.0, 0.5, 0.1808], ["C", 0.1667, 0.8333, 0.1808], ["C", 0.0, 0.0, 0.1808], ["C", 0.1667, 0.3333, 0.1808], ["C", 0.3333, 0.6667, 0.1808], ["C", 0.3333, 0.1667, 0.1808], ["C", 0.5, 0.5, 0.1808], ["C", 0.6667, 0.8333, 0.1808], ["C", 0.5, 1.0, 0.1808], ["C", 0.6667, 0.3333, 0.1808], ["C", 0.8333, 0.6667, 0.1808], ["C", 0.8333, 0.1667, 0.1808], ["Si", 1.0, 0.5, 0.2227], ["Si", 0.1667, 0.8333, 0.2227], ["Si", 0.0, 0.0, 0.2227], ["Si", 0.1667, 0.3333, 0.2227], ["Si", 0.3333, 0.6667, 0.2227], ["Si", 0.3333, 0.1667, 0.2227], ["Si", 0.5, 0.5, 0.2227], ["Si", 0.6667, 0.8333, 0.2227], ["Si", 0.5, 1.0, 0.2227], ["Si", 0.6667, 0.3333, 0.2227], ["Si", 0.8333, 0.6667, 0.2227], ["Si", 0.8333, 0.1667, 0.2227], ["C", 0.1667, 0.6667, 0.2366], ["C", 0.3333, 0.0, 0.2366], ["C", 0.1667, 0.1667, 0.2366], ["C", 0.3333, 0.5, 0.2366], ["C", 0.5, 0.8333, 0.2366], ["C", 0.5, 0.3333, 0.2366], ["C", 0.6667, 0.6667, 0.2366], ["C", 0.8333, 0.0, 0.2366], ["C", 0.6667, 0.1667, 0.2366], ["C", 0.8333, 0.5, 0.2366], ["C", 0.0, 0.8333, 0.2366], ["C", 0.0, 0.3333, 0.2366], ["H", 0.1667, 0.6667, 0.2603], ["H", 0.3333, 0.0, 0.2603], ["H", 0.1667, 0.1667, 0.2603], ["H", 0.3333, 0.5, 0.2603], ["H", 0.5, 0.8333, 0.2603], ["H", 0.5, 0.3333, 0.2603], ["H", 0.6667, 0.6667, 0.2603], ["H", 0.8333, 0.0, 0.2603], ["H", 0.6667, 0.1667, 0.2603], ["H", 0.8333, 0.5, 0.2603], ["H", 0.0, 0.8333, 0.2603], ["H", 0.0, 0.3333, 0.2603], ["O", 0.1829, 0.8341, 0.6414], ["Al", 0.8491, 0.0031, 0.6619], ["O", 0.1743, 0.1675, 0.9142], ["O", 0.9914, 0.0391, 0.9643], ["O", 0.3549, 0.8797, 0.7967], ["O", 0.3892, 0.494, 0.8515], ["O", 0.6826, 0.5454, 0.8896], ["O", 0.0001, 0.534, 0.6434], ["O", 0.4091, 0.5049, 0.6934], ["O", 0.665, 0.8484, 0.9631], ["O", 0.3306, 0.3493, 0.7944], ["O", 0.3632, 0.6821, 0.9644], ["O", 0.0493, 0.084, 0.7961], ["Al", 0.4796, 0.8575, 0.9401], ["Ca", 0.0248, 0.2565, 0.7676], ["Al", 0.1647, 0.1811, 0.9508], ["O", 0.8713, 0.9673, 0.9074], ["O", 0.7968, 0.1299, 0.643], ["Al", 0.9976, 0.5594, 0.7337], ["O", 0.0073, 0.619, 0.6951], ["O", 0.195, 0.3558, 0.9634], ["Al", 0.351, 0.5249, 0.9466], ["O", 0.8402, 0.3777, 0.8582], ["O", 0.6681, 0.3281, 0.6437], ["Al", 0.2752, 0.4915, 0.719], ["Al", 0.2321, 0.1554, 0.7975], ["Al", 0.6606, 0.1648, 0.6673], ["Ca", 0.9323, 0.6654, 0.7988], ["Ca", 0.6426, 0.4714, 0.9368], ["O", 0.485, 0.4996, 0.9647], ["O", 0.9223, 0.1401, 0.6935], ["Al", 0.9755, 0.3306, 0.6956], ["Al", 0.7225, 0.3966, 0.8846], ["O", 0.7907, 0.046, 0.7515], ["Al", 0.3164, 0.5025, 0.661], ["O", 0.0106, 0.3983, 0.7325], ["O", 0.3941, 0.9167, 0.7436], ["Al", 0.2902, 0.7319, 0.7654], ["O", 0.6057, 0.8746, 0.8], ["Al", 0.1605, 0.6728, 0.668], ["O", 0.8253, 0.6568, 0.6422], ["Al", 0.411, 0.0328, 0.7725], ["O", 0.8126, 0.1554, 0.9625], ["Al", 0.4318, 0.7921, 0.8177], ["O", 0.3103, 0.0267, 0.8749], ["O", 0.1615, 0.4811, 0.6859], ["Ca", 0.6648, 0.9928, 0.8719], ["Al", 0.5665, 0.5108, 0.857], ["O", 0.0506, 0.8176, 0.8431], ["Al", 0.7343, 0.8116, 0.8124], ["O", 0.3546, 0.8331, 0.9141], ["Al", 0.278, 0.4521, 0.8181], ["Ca", 0.1989, 0.7684, 0.8759], ["O", 0.3148, 0.6209, 0.8019], ["Al", 0.6606, 0.168, 0.9411], ["O", 0.7728, 0.8547, 0.6936], ["O", 0.3069, 0.6497, 0.6427], ["O", 0.7548, 0.4075, 0.8028], ["O", 0.0136, 0.5262, 0.9627], ["Al", 0.7738, 0.0033, 0.7146], ["O", 0.5019, 0.009, 0.9643], ["O", 0.6824, 0.6689, 0.8382], ["O", 0.9904, 0.0075, 0.6421], ["Al", 0.8429, 0.5109, 0.6706], ["Al", 0.4515, 0.9583, 0.7075], ["O", 0.7929, 0.7539, 0.7818], ["Al", 0.6954, 0.6842, 0.6646], ["O", 0.8411, 0.6525, 0.9614], ["O", 0.5097, 0.5355, 0.6425], ["O", 0.4714, 0.1192, 0.6886], ["O", 0.8306, 0.1793, 0.8066], ["O", 0.5936, 0.1208, 0.8404], ["Al", 0.7553, 0.2767, 0.826], ["O", 0.4055, 0.5759, 0.9112], ["O", 0.8262, 0.5082, 0.7477], ["Al", 0.6952, 0.051, 0.7823], ["O", 0.3085, 0.1602, 0.9646], ["Al", 0.9955, 0.6551, 0.9388], ["O", 0.6036, 0.1569, 0.7724], ["O", 0.3204, 0.1329, 0.7662], ["O", 0.3398, 0.6431, 0.7401], ["O", 0.148, 0.8184, 0.9634], ["Al", 0.341, 0.9917, 0.6594], ["Al", 0.1669, 0.9996, 0.8503], ["Ca", 0.715, 0.6416, 0.7368], ["O", 0.5073, 0.0192, 0.6413], ["O", 0.6276, 0.2507, 0.9101], ["Al", 0.9815, 0.4142, 0.8853], ["O", 0.1053, 0.6757, 0.7624], ["Al", 0.3732, 0.3222, 0.7574], ["O", 0.2044, 0.3423, 0.6417], ["Ca", 0.4832, 0.3417, 0.6778], ["O", 0.7053, 0.5494, 0.6881], ["O", 0.0792, 0.0994, 0.8576], ["Ca", 0.2647, 0.9826, 0.9253], ["Al", 0.0242, 0.128, 0.8927], ["O", 0.1614, 0.5413, 0.8769], ["O", 0.0466, 0.783, 0.9096], ["O", 0.6333, 0.0173, 0.6968], ["Al", 0.6848, 0.3623, 0.767], ["O", 0.9509, 0.2403, 0.8913], ["O", 0.3069, 0.8393, 0.6851], ["Al", 0.3471, 0.6006, 0.8768], ["O", 0.0959, 0.3257, 0.8223], ["O", 0.6639, 0.3085, 0.9655], ["Al", 0.976, 0.1318, 0.8271], ["O", 0.6943, 0.8323, 0.6421], ["Ca", 0.8706, 0.781, 0.8783], ["Al", 0.8017, 0.9957, 0.9406], ["O", 0.2387, 0.3309, 0.7379], ["O", 0.3102, 0.1052, 0.8245], ["O", 0.6485, 0.0022, 0.9225], ["O", 0.3306, 0.1423, 0.6429], ["O", 0.8975, 0.4915, 0.9089], ["O", 0.4325, 0.7743, 0.8565], ["O", 0.5538, 0.3987, 0.7507], ["Al", 0.453, 0.1513, 0.8516], ["O", 0.5555, 0.3386, 0.8569], ["O", 0.8139, 0.3304, 0.6849], ["O", 0.8197, 0.9608, 0.8383]]}, "structure_after_r2scan": {"lattice_angstrom": [[9.228, 5.328, 0.0], [-9.228, 5.328, 0.0], [0.0, 0.0, 45.229]], "sites_fractional": [["Si", 0.9989, 0.5027, 0.6069], ["Si", 0.1668, 0.8322, 0.6046], ["Si", 0.0, 0.0004, 0.6062], ["Si", 0.1727, 0.331, 0.6064], ["Si", 0.328, 0.663, 0.6063], ["Si", 0.3309, 0.162, 0.6068], ["Si", 0.5025, 0.5056, 0.6059], ["Si", 0.6705, 0.8312, 0.6054], ["Si", 0.5024, 0.0013, 0.6047], ["Si", 0.6664, 0.3321, 0.6068], ["Si", 0.834, 0.6653, 0.6057], ["Si", 0.828, 0.16, 0.6063], ["C", 0.1652, 0.6651, 0.5916], ["C", 0.3341, 0.9986, 0.5914], ["C", 0.1671, 0.164, 0.5919], ["C", 0.3345, 0.5015, 0.5916], ["C", 0.4998, 0.8307, 0.5936], ["C", 0.499, 0.3335, 0.5938], ["C", 0.6689, 0.6664, 0.5912], ["C", 0.8331, 0.9991, 0.5913], ["C", 0.6675, 0.1676, 0.5916], ["C", 0.8321, 0.4979, 0.5922], ["C", 0.0002, 0.833, 0.5924], ["C", 0.9999, 0.3319, 0.595], ["Si", 0.1663, 0.666, 0.5501], ["Si", 0.3332, 0.9999, 0.55], ["Si", 0.1668, 0.166, 0.5505], ["Si", 0.3337, 0.5004, 0.5503], ["Si", 0.4997, 0.8324, 0.5507], ["Si", 0.4996, 0.3334, 0.551], ["Si", 0.6671, 0.6666, 0.55], ["Si", 0.8333, 0.9999, 0.5501], ["Si", 0.6671, 0.1672, 0.5501], ["Si", 0.8329, 0.4994, 0.5505], ["Si", 0.9999, 0.8334, 0.5505], ["Si", 0.9998, 0.3329, 0.5514], ["C", 0.1667, 0.5, 0.5364], ["C", 0.3333, 0.8333, 0.5364], ["C", 0.1667, 1.0, 0.5364], ["C", 0.3333, 0.3333, 0.5364], ["C", 0.5, 0.6667, 0.5364], ["C", 0.5, 0.1667, 0.5364], ["C", 0.6667, 0.5, 0.5364], ["C", 0.8333, 0.8333, 0.5364], ["C", 0.6667, 1.0, 0.5364], ["C", 0.8333, 0.3333, 0.5364], ["C", 0.0, 0.6667, 0.5364], ["C", 0.0, 0.1667, 0.5364], ["Si", 0.1667, 0.5, 0.4946], ["Si", 0.3333, 0.8333, 0.4946], ["Si", 0.1667, 1.0, 0.4946], ["Si", 0.3333, 0.3333, 0.4946], ["Si", 0.5, 0.6667, 0.4946], ["Si", 0.5, 0.1667, 0.4946], ["Si", 0.6667, 0.5, 0.4946], ["Si", 0.8333, 0.8333, 0.4946], ["Si", 0.6667, 1.0, 0.4946], ["Si", 0.8333, 0.3333, 0.4946], ["Si", 0.0, 0.6667, 0.4946], ["Si", 0.0, 0.1667, 0.4946], ["C", 0.1667, 0.6667, 0.4806], ["C", 0.3333, 0.0, 0.4806], ["C", 0.1667, 0.1667, 0.4806], ["C", 0.3333, 0.5, 0.4806], ["C", 0.5, 0.8333, 0.4806], ["C", 0.5, 0.3333, 0.4806], ["C", 0.6667, 0.6667, 0.4806], ["C", 0.8333, 0.0, 0.4806], ["C", 0.6667, 0.1667, 0.4806], ["C", 0.8333, 0.5, 0.4806], ["C", 0.0, 0.8333, 0.4806], ["C", 0.0, 0.3333, 0.4806], ["Si", 0.1667, 0.6667, 0.4389], ["Si", 0.3333, 0.0, 0.4389], ["Si", 0.1667, 0.1667, 0.4389], ["Si", 0.3333, 0.5, 0.4389], ["Si", 0.5, 0.8333, 0.4389], ["Si", 0.5, 0.3333, 0.4389], ["Si", 0.6667, 0.6667, 0.4389], ["Si", 0.8333, 0.0, 0.4389], ["Si", 0.6667, 0.1667, 0.4389], ["Si", 0.8333, 0.5, 0.4389], ["Si", 0.0, 0.8333, 0.4389], ["Si", 0.0, 0.3333, 0.4389], ["C", 1.0, 0.5, 0.4251], ["C", 0.1667, 0.8333, 0.4251], ["C", 0.0, 0.0, 0.4251], ["C", 0.1667, 0.3333, 0.4251], ["C", 0.3333, 0.6667, 0.4251], ["C", 0.3333, 0.1667, 0.4251], ["C", 0.5, 0.5, 0.4251], ["C", 0.6667, 0.8333, 0.4251], ["C", 0.5, 1.0, 0.4251], ["C", 0.6667, 0.3333, 0.4251], ["C", 0.8333, 0.6667, 0.4251], ["C", 0.8333, 0.1667, 0.4251], ["Si", 1.0, 0.5, 0.3832], ["Si", 0.1667, 0.8333, 0.3832], ["Si", 0.0, 0.0, 0.3832], ["Si", 0.1667, 0.3333, 0.3832], ["Si", 0.3333, 0.6667, 0.3832], ["Si", 0.3333, 0.1667, 0.3832], ["Si", 0.5, 0.5, 0.3832], ["Si", 0.6667, 0.8333, 0.3832], ["Si", 0.5, 1.0, 0.3832], ["Si", 0.6667, 0.3333, 0.3832], ["Si", 0.8333, 0.6667, 0.3832], ["Si", 0.8333, 0.1667, 0.3832], ["C", 0.1667, 0.6667, 0.3693], ["C", 0.3333, 0.0, 0.3693], ["C", 0.1667, 0.1667, 0.3693], ["C", 0.3333, 0.5, 0.3693], ["C", 0.5, 0.8333, 0.3693], ["C", 0.5, 0.3333, 0.3693], ["C", 0.6667, 0.6667, 0.3693], ["C", 0.8333, 0.0, 0.3693], ["C", 0.6667, 0.1667, 0.3693], ["C", 0.8333, 0.5, 0.3693], ["C", 0.0, 0.8333, 0.3693], ["C", 0.0, 0.3333, 0.3693], ["H", 0.1667, 0.6667, 0.3456], ["H", 0.3333, 0.0, 0.3456], ["H", 0.1667, 0.1667, 0.3456], ["H", 0.3333, 0.5, 0.3456], ["H", 0.5, 0.8333, 0.3456], ["H", 0.5, 0.3333, 0.3456], ["H", 0.6667, 0.6667, 0.3456], ["H", 0.8333, 0.0, 0.3456], ["H", 0.6667, 0.1667, 0.3456], ["H", 0.8333, 0.5, 0.3456], ["H", 0.0, 0.8333, 0.3456], ["H", 0.0, 0.3333, 0.3456], ["Si", 0.0024, 0.5045, 0.9981], ["Si", 0.1631, 0.8304, 0.9988], ["Si", 0.9953, 0.0026, 0.0005], ["Si", 0.1694, 0.3393, 0.0009], ["Si", 0.336, 0.671, 0.0011], ["Si", 0.3313, 0.1648, 0.0005], ["Si", 0.4991, 0.4993, 0.0008], ["Si", 0.6648, 0.8337, 0.9995], ["Si", 0.4993, 0.0025, 0.0011], ["Si", 0.6682, 0.3296, 0.0008], ["Si", 0.8346, 0.6634, 0.9975], ["Si", 0.8305, 0.1661, 0.9994], ["C", 0.1682, 0.6677, 0.0139], ["C", 0.331, 0.9987, 0.0136], ["C", 0.1654, 0.169, 0.0139], ["C", 0.3342, 0.5028, 0.0146], ["C", 0.5009, 0.836, 0.0142], ["C", 0.5, 0.3324, 0.0136], ["C", 0.668, 0.6672, 0.0124], ["C", 0.83, 0.9999, 0.014], ["C", 0.6669, 0.1651, 0.0149], ["C", 0.834, 0.4996, 0.0135], ["C", 0.9974, 0.8346, 0.0126], ["C", 0.9994, 0.3343, 0.0121], ["Si", 0.1668, 0.6668, 0.0554], ["Si", 0.3326, 0.9993, 0.0555], ["Si", 0.1662, 0.1669, 0.0558], ["Si", 0.3331, 0.5004, 0.0561], ["Si", 0.5002, 0.8339, 0.0558], ["Si", 0.5002, 0.3331, 0.0555], ["Si", 0.6677, 0.6669, 0.055], ["Si", 0.8323, 0.9997, 0.0557], ["Si", 0.667, 0.1662, 0.0561], ["Si", 0.8337, 0.5003, 0.0551], ["Si", 0.999, 0.8331, 0.0549], ["Si", 0.9995, 0.3336, 0.055], ["C", 0.1667, 0.5, 0.0695], ["C", 0.3333, 0.8333, 0.0695], ["C", 0.1667, 1.0, 0.0695], ["C", 0.3333, 0.3333, 0.0695], ["C", 0.5, 0.6667, 0.0695], ["C", 0.5, 0.1667, 0.0695], ["C", 0.6667, 0.5, 0.0695], ["C", 0.8333, 0.8333, 0.0695], ["C", 0.6667, 1.0, 0.0695], ["C", 0.8333, 0.3333, 0.0695], ["C", 0.0, 0.6667, 0.0695], ["C", 0.0, 0.1667, 0.0695], ["Si", 0.1667, 0.5, 0.1113], ["Si", 0.3333, 0.8333, 0.1113], ["Si", 0.1667, 1.0, 0.1113], ["Si", 0.3333, 0.3333, 0.1113], ["Si", 0.5, 0.6667, 0.1113], ["Si", 0.5, 0.1667, 0.1113], ["Si", 0.6667, 0.5, 0.1113], ["Si", 0.8333, 0.8333, 0.1113], ["Si", 0.6667, 1.0, 0.1113], ["Si", 0.8333, 0.3333, 0.1113], ["Si", 0.0, 0.6667, 0.1113], ["Si", 0.0, 0.1667, 0.1113], ["C", 0.1667, 0.6667, 0.1253], ["C", 0.3333, 0.0, 0.1253], ["C", 0.1667, 0.1667, 0.1253], ["C", 0.3333, 0.5, 0.1253], ["C", 0.5, 0.8333, 0.1253], ["C", 0.5, 0.3333, 0.1253], ["C", 0.6667, 0.6667, 0.1253], ["C", 0.8333, 0.0, 0.1253], ["C", 0.6667, 0.1667, 0.1253], ["C", 0.8333, 0.5, 0.1253], ["C", 0.0, 0.8333, 0.1253], ["C", 0.0, 0.3333, 0.1253], ["Si", 0.1667, 0.6667, 0.167], ["Si", 0.3333, 0.0, 0.167], ["Si", 0.1667, 0.1667, 0.167], ["Si", 0.3333, 0.5, 0.167], ["Si", 0.5, 0.8333, 0.167], ["Si", 0.5, 0.3333, 0.167], ["Si", 0.6667, 0.6667, 0.167], ["Si", 0.8333, 0.0, 0.167], ["Si", 0.6667, 0.1667, 0.167], ["Si", 0.8333, 0.5, 0.167], ["Si", 0.0, 0.8333, 0.167], ["Si", 0.0, 0.3333, 0.167], ["C", 1.0, 0.5, 0.1808], ["C", 0.1667, 0.8333, 0.1808], ["C", 0.0, 0.0, 0.1808], ["C", 0.1667, 0.3333, 0.1808], ["C", 0.3333, 0.6667, 0.1808], ["C", 0.3333, 0.1667, 0.1808], ["C", 0.5, 0.5, 0.1808], ["C", 0.6667, 0.8333, 0.1808], ["C", 0.5, 1.0, 0.1808], ["C", 0.6667, 0.3333, 0.1808], ["C", 0.8333, 0.6667, 0.1808], ["C", 0.8333, 0.1667, 0.1808], ["Si", 1.0, 0.5, 0.2227], ["Si", 0.1667, 0.8333, 0.2227], ["Si", 0.0, 0.0, 0.2227], ["Si", 0.1667, 0.3333, 0.2227], ["Si", 0.3333, 0.6667, 0.2227], ["Si", 0.3333, 0.1667, 0.2227], ["Si", 0.5, 0.5, 0.2227], ["Si", 0.6667, 0.8333, 0.2227], ["Si", 0.5, 1.0, 0.2227], ["Si", 0.6667, 0.3333, 0.2227], ["Si", 0.8333, 0.6667, 0.2227], ["Si", 0.8333, 0.1667, 0.2227], ["C", 0.1667, 0.6667, 0.2366], ["C", 0.3333, 0.0, 0.2366], ["C", 0.1667, 0.1667, 0.2366], ["C", 0.3333, 0.5, 0.2366], ["C", 0.5, 0.8333, 0.2366], ["C", 0.5, 0.3333, 0.2366], ["C", 0.6667, 0.6667, 0.2366], ["C", 0.8333, 0.0, 0.2366], ["C", 0.6667, 0.1667, 0.2366], ["C", 0.8333, 0.5, 0.2366], ["C", 0.0, 0.8333, 0.2366], ["C", 0.0, 0.3333, 0.2366], ["H", 0.1667, 0.6667, 0.2603], ["H", 0.3333, 0.0, 0.2603], ["H", 0.1667, 0.1667, 0.2603], ["H", 0.3333, 0.5, 0.2603], ["H", 0.5, 0.8333, 0.2603], ["H", 0.5, 0.3333, 0.2603], ["H", 0.6667, 0.6667, 0.2603], ["H", 0.8333, 0.0, 0.2603], ["H", 0.6667, 0.1667, 0.2603], ["H", 0.8333, 0.5, 0.2603], ["H", 0.0, 0.8333, 0.2603], ["H", 0.0, 0.3333, 0.2603], ["O", 0.1821, 0.8334, 0.6411], ["Al", 0.8461, 0.9952, 0.6613], ["O", 0.1757, 0.154, 0.9141], ["O", 0.9906, 0.0359, 0.9641], ["O", 0.3553, 0.8602, 0.7961], ["O", 0.3878, 0.4732, 0.8513], ["O", 0.6839, 0.5319, 0.8887], ["O", 0.9992, 0.5326, 0.6431], ["O", 0.413, 0.4998, 0.6931], ["O", 0.662, 0.8469, 0.9628], ["O", 0.3285, 0.3301, 0.7941], ["O", 0.3641, 0.6761, 0.9644], ["O", 0.0486, 0.0645, 0.7958], ["Al", 0.488, 0.855, 0.9409], ["Ca", 0.0235, 0.2372, 0.7675], ["Al", 0.1652, 0.1753, 0.9505], ["O", 0.8688, 0.9542, 0.9075], ["O", 0.7951, 0.1246, 0.6426], ["Al", 0.9956, 0.5446, 0.7337], ["O", 0.0083, 0.6082, 0.6951], ["O", 0.1951, 0.3504, 0.9631], ["Al", 0.3514, 0.5193, 0.9466], ["O", 0.8413, 0.3585, 0.8586], ["O", 0.6726, 0.3272, 0.6436], ["Al", 0.2774, 0.4753, 0.7191], ["Al", 0.2315, 0.1367, 0.7978], ["Al", 0.6609, 0.1575, 0.6671], ["Ca", 0.9329, 0.6485, 0.7989], ["Ca", 0.6385, 0.4627, 0.9359], ["O", 0.4862, 0.4962, 0.9647], ["O", 0.9176, 0.1253, 0.6933], ["Al", 0.973, 0.3157, 0.6965], ["Al", 0.7259, 0.3845, 0.8845], ["O", 0.787, 0.0274, 0.7512], ["Al", 0.3124, 0.4947, 0.6616], ["O", 0.0002, 0.3788, 0.7334], ["O", 0.3926, 0.9022, 0.7429], ["Al", 0.2883, 0.7172, 0.7649], ["O", 0.6049, 0.856, 0.7998], ["Al", 0.1567, 0.6767, 0.6669], ["O", 0.8246, 0.6552, 0.6419], ["Al", 0.4102, 0.0154, 0.7725], ["O", 0.8128, 0.1521, 0.9625], ["Al", 0.4301, 0.771, 0.8174], ["O", 0.3128, 0.0117, 0.8753], ["O", 0.1581, 0.4558, 0.6872], ["Ca", 0.659, 0.9678, 0.8717], ["Al", 0.5665, 0.4929, 0.8564], ["O", 0.053, 0.8001, 0.8434], ["Al", 0.7334, 0.7935, 0.8121], ["O", 0.361, 0.8242, 0.9148], ["Al", 0.276, 0.4321, 0.818], ["Ca", 0.2002, 0.7525, 0.8774], ["O", 0.313, 0.6, 0.8019], ["Al", 0.6615, 0.1644, 0.9411], ["O", 0.7678, 0.8412, 0.6929], ["O", 0.3001, 0.6416, 0.6432], ["O", 0.7578, 0.3895, 0.8026], ["O", 0.0134, 0.5217, 0.9628], ["Al", 0.7686, 0.9876, 0.7142], ["O", 0.5033, 0.0058, 0.9642], ["O", 0.6794, 0.6512, 0.8377], ["O", 0.9904, 0.0052, 0.6417], ["Al", 0.8412, 0.4993, 0.6704], ["Al", 0.4506, 0.9517, 0.7072], ["O", 0.793, 0.7358, 0.7818], ["Al", 0.6951, 0.6782, 0.6649], ["O", 0.8389, 0.6473, 0.9612], ["O", 0.5104, 0.5333, 0.6424], ["O", 0.4733, 0.1148, 0.6885], ["O", 0.8303, 0.1603, 0.8064], ["O", 0.5944, 0.102, 0.8406], ["Al", 0.7564, 0.2585, 0.8262], ["O", 0.4057, 0.5583, 0.9109], ["O", 0.8241, 0.4933, 0.7475], ["Al", 0.6941, 0.0332, 0.7824], ["O", 0.3085, 0.1555, 0.9646], ["Al", 0.996, 0.6513, 0.9396], ["O", 0.6026, 0.1391, 0.7724], ["O", 0.3179, 0.1133, 0.7661], ["O", 0.3362, 0.6256, 0.7402], ["O", 0.1476, 0.8142, 0.9635], ["Al", 0.3416, 0.9907, 0.6593], ["Al", 0.1688, 0.982, 0.8508], ["Ca", 0.7129, 0.6231, 0.7373], ["O", 0.5064, 0.0174, 0.641], ["O", 0.6242, 0.2432, 0.9103], ["Al", 0.983, 0.4004, 0.8859], ["O", 0.104, 0.6614, 0.762], ["Al", 0.3719, 0.3021, 0.7573], ["O", 0.2074, 0.3377, 0.6411], ["Ca", 0.484, 0.3368, 0.6772], ["O", 0.7067, 0.5408, 0.6877], ["O", 0.0766, 0.078, 0.858], ["Ca", 0.2701, 0.9755, 0.9257], ["Al", 0.0249, 0.113, 0.8928], ["O", 0.1624, 0.5259, 0.8768], ["O", 0.0485, 0.7744, 0.9097], ["O", 0.6309, 0.0067, 0.696], ["Al", 0.6854, 0.3456, 0.7671], ["O", 0.9579, 0.23, 0.8933], ["O", 0.3044, 0.8372, 0.6847], ["Al", 0.3466, 0.5803, 0.8763], ["O", 0.0952, 0.3044, 0.8226], ["O", 0.6643, 0.3055, 0.9653], ["Al", 0.9752, 0.1111, 0.8269], ["O", 0.6943, 0.8289, 0.6417], ["Ca", 0.8712, 0.768, 0.8776], ["Al", 0.8046, 0.9943, 0.9403], ["O", 0.2402, 0.3137, 0.7372], ["O", 0.3108, 0.0873, 0.8248], ["O", 0.6527, 0.0011, 0.9221], ["O", 0.3315, 0.1405, 0.6428], ["O", 0.8992, 0.4812, 0.9083], ["O", 0.4322, 0.7544, 0.8562], ["O", 0.5529, 0.38, 0.7509], ["Al", 0.4554, 0.1352, 0.8518], ["O", 0.559, 0.323, 0.8559], ["O", 0.8149, 0.3202, 0.6846], ["O", 0.8188, 0.9417, 0.8382]]}, "definitions": "The barrier for holes is the channel's valence edge less the insulator's, and that for electrons is the insulator's conduction edge less the channel's. By our own rule, the glass's valence edge passes over one filled level for every 20 anions, which in oxides usually puts it 0.2 to 0.7 eV under the highest, and with nitrogen can put it further. Its conduction edge passes over up to as many empty levels that are spread over fewer than ten atoms.", "run_times": ["r²SCAN and HSE06 on the channel's crystal (8 atoms): 8 s on 16 vCPUs (Intel Xeon).", "melt, quench and vibrations of the glass with PET-MAD, 6 runs (120 atoms): 2,624 to 3,227 s each on 4 vCPUs (AMD EPYC).", "r²SCAN relaxation of the glass in the DFT code, 6 runs (120 atoms): 98 to 275 s each on 16 vCPUs (AMD EPYC).", "levels of the glass in the DFT code, once with HSE06 and twice with dielectric-dependent PBE0, 6 runs (120 atoms): 168 to 495 s each on 16 vCPUs (AMD EPYC, Intel Xeon).", "melt and quench of the insulator on the channel with PET-MAD, 10 runs (288 atoms): 1,172 to 2,865 s each on 16 vCPUs (AMD EPYC).", "r²SCAN relaxation of the stack in the DFT code, 10 runs (384 atoms): 182 to 597 s each on 16 vCPUs (Intel Xeon)."]}